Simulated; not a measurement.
{"material": "amorphous Si₃N₄", "defect": "B in place of Si", "method": "These results are calculated by density functional theory, in the hybrid HSE06 unless a key names another functional. The film is modelled by 6 periodic cells, with no surface, which were chosen from 32 for a low energy, a wide gap and few dangling bonds. First learned NEP potentials quenched them from the melt at about 20 K/ps and a chosen density, with springs against gas molecules, and the learned PET-MAD-S 1.6 annealed those. r²SCAN then aged each by keeping whichever of over 100 local disturbances lowered it, and r²SCAN+rVV10 relaxed it to zero stress. Plain r²SCAN then relaxed its atoms once more. Each site is a random Si atom of a cell. The film only relaxes about the defect, and isn't melted or annealed with it, so an impurity that was there during growth may be bonded otherwise. Our plane-wave PAW DFT code relaxed each charge at fixed volume and spin, first in r²SCAN (500 eV) from distorted starts and from the neighbouring charges' structures, and then in HSE06 (450 eV) from the best of those, at Γ. Spin–orbit coupling and zero-point motion are left out. Charged cells have Kumagai and Oba's correction, and vertical levels that of Gake et al., both in our own code, with the film's dielectric constants from perturbation theory in r²SCAN, at Γ in one to three of its cells.", "known_error": "In our tests, mostly on vacancies, H and main-group guests in oxides and nitrides, a site's thermodynamic level in HSE06 moved by 0.05 eV in VASP at the same structures (root mean square), by 0.2 in a cell four times as large, and by 0.2 with 60% more starts, which moved a mean of six sites by 0.1. Most hardly moved, and a few by 1 eV or more. Those starts moved HSE06's vertical levels by 0.4 eV, and formation energies in both HSE06 and r²SCAN by 0.2, apart from two sites in Si₃N₄. Where we compared them, HSE06's gaps of such cells lay from about 1.5 eV under measured ones (SiO₂ and AlN) to about 1 over (Nb₂O₅), so whether a level near an edge is in a real film's gap isn't settled.", "check_against_measurements": "We found no measured level of an identified defect in an amorphous nitride. In HSE06, eleven vertical levels in amorphous oxides were 0.9 eV from measured absorption, photoemission and detrapping energies (root mean square), which misses our bar of 0.6, though an absorption also has the attraction that these leave out. The error in a change was 1.2 eV, against 2.1 for predicting none. HSE06's thermodynamic levels in two silicate glasses failed against redox potentials in melts: under 80% of pairs were in order, and changes were worse than predicting none. A melt compensates each charge and these cells don't, and the errors follow the defect's charge, by about 1 eV for each unit.", "definitions": "A level is the Fermi level at which two relaxed charges are equal in energy, whatever barrier lies between them. A vertical level keeps the atoms of its first charge, and has no attraction between electron and hole. Each method's edges are its own highest filled and lowest empty levels of the same cell with nothing added. They can be tail states, and they and the film's own traps can lie on the miscoordinated atoms that a fast quench leaves. U is the level at which a charge gains an electron less that at which it loses one. It is given only at sites where every carrier is on or beside the defect, and the spin on the B changes in both steps with no bond between anions made or broken, so its mean needn't be the difference of the mean levels. A carrier counts as spread if under about half of it lies in a sphere of 15 atoms' volume. So small a cell can't hold a shallow, hydrogen-like state. A state with no unpaired electron is spin-restricted. Each method has its own state of each charge, which is the lowest that it found, except that one with a spread carrier has to be 0.7 eV lower to count, and one with a carrier trapped elsewhere 0.5 eV. Charges that weren't tried can be lower, as the film itself can trap further carriers. A bond is any contact within 0.45 Å of the covalent radii's sum that no third atom bridges at over 80°. Formation energies have the Fermi level at the method's own valence edge, and exchange atoms with α-rhombohedral B and Si. They leave out what the glass itself gained, where undoing the defect shows a gain. If the B held all the change, its formal valence would be the charge plus 4. An atom's spin or share is that in its Voronoi cell.", "charges_tried": ["0", "−1"], "site": "4 of 6", "place_angstrom": [4.21, 2.55, 9.93], "bonds_of_the_Si_that_was_there_in_r2scan": "N at 1.70, N at 1.71, N at 1.71, N at 1.77 Å", "the_host_cells_atoms_by_number_of_bonds_in_r2scan": {"N": {"2": 3, "3": 56, "4": 5}, "Si": {"4": 46, "5": 2}}, "structure_before_relaxing_made_from_the_r2scan_host": {"lattice_angstrom": [[10.895, -0.11, -0.23], [-0.111, 10.593, 0.037], [-0.231, 0.037, 10.568]], "positions_angstrom": {"N1": [8.18, 4.23, 0.93], "N2": [6.52, 0.1, 9.46], "N3": [7.82, 9.2, 4.79], "N4": [3.16, 2.53, 0.58], "N5": [0.16, 4.86, 8.09], "N6": [5.73, 0.32, 6.84], "N7": [5.23, 3.56, 2.25], "N8": [5.9, 0.13, 4.06], "N9": [1.57, 10.33, 7.78], "N10": [7.11, 6.58, 0.59], "N11": [5.29, 4.15, 7.15], "N12": [2.09, 9.65, 10.44], "N13": [7.27, 9.54, 2.02], "N14": [4.32, 7.58, 6.56], "N15": [3.23, 3.65, 5.17], "N16": [2.48, 4.24, 2.72], "N17": [7.47, 2.34, 8.16], "N18": [1.25, 0.19, 2.22], "N19": [9.86, 2.35, 6.88], "N20": [9.54, 6.27, 9.98], "N21": [8.59, 1.46, 0.4], "N22": [4.88, 6.47, 9.06], "N23": [1.02, 7.09, 6.51], "N24": [9.58, 3.28, 4.01], "N25": [4.81, 5.26, 4.49], "N26": [6.9, 1.74, 2.34], "N27": [1.92, 1.7, 6.45], "N28": [6.91, 8.38, 7.76], "N29": [8.71, 10.39, 7.96], "N30": [4.51, 9.2, 8.72], "N31": [4.66, 8.19, 0.63], "N32": [4.71, 6.1, 1.79], "N33": [8.92, 7.16, 2.11], "N34": [7.29, 5.13, 8.63], "N35": [2.18, 9.92, 4.8], "N36": [9.76, 3.53, 9.56], "N37": [10.87, 2.75, 1.55], "N38": [7.17, 5.26, 3.31], "N39": [8.37, 8.78, 10.25], "N40": [5.85, 2.62, 10.38], "N41": [7.79, 4.11, 5.99], "N42": [1.22, 1.8, 4.05], "N43": [1.27, 2.48, 8.97], "N44": [5.33, 8.03, 3.6], "N45": [9.33, 7.93, 6.5], "N46": [3.6, 4.05, 9.38], "N47": [-0.28, 8.82, 8.97], "N48": [2.66, 8.55, 2.48], "N49": [1.31, 4.8, 0.21], "N50": [10.42, 10.21, 5.78], "N51": [2.99, 6.85, 4.39], "N52": [9.47, 0.51, 3.03], "N53": [5.72, 2.46, 4.88], "N54": [2.82, 5.52, 7.28], "N55": [0.02, 5.5, 2.73], "N56": [2.38, 7.81, 8.79], "N57": [3.78, 1.49, 3.0], "N58": [8.13, 1.24, 5.53], "N59": [3.88, 1.31, 8.79], "N60": [9.49, 5.95, 4.81], "N61": [0.95, 4.51, 5.32], "N62": [0.29, 7.95, 4.06], "N63": [0.25, 8.2, 1.18], "N64": [6.75, 6.78, 5.57], "Si65": [7.53, 9.54, 8.91], "Si66": [2.08, 3.61, 10.06], "Si67": [6.29, 0.96, 5.51], "Si68": [5.5, 5.11, 2.94], "Si69": [5.27, 7.87, 7.98], "Si70": [10.62, 7.15, 2.35], "Si71": [8.03, 5.71, 1.96], "Si72": [4.94, 7.01, 5.02], "Si73": [5.34, 6.65, 0.23], "Si74": [1.35, 0.1, 6.06], "Si75": [7.65, 8.09, 6.18], "Si76": [7.79, 5.53, 4.99], "Si77": [4.2, 5.05, 8.19], "Si78": [5.13, 0.16, 8.33], "Si79": [10.46, 7.28, 5.35], "Si80": [6.63, 3.06, 1.33], "Si81": [-0.21, 3.17, 8.38], "Si82": [4.85, 3.74, 5.55], "Si83": [8.1, 0.59, 1.91], "Si84": [1.75, 2.88, 5.28], "Si85": [2.38, 0.58, 3.5], "Si86": [2.02, 8.28, 4.08], "Si87": [7.11, 1.65, 9.69], "Si88": [3.44, 8.7, 9.91], "Si89": [10.62, 5.05, 9.49], "Si90": [6.99, 3.97, 7.55], "Si91": [8.9, 2.9, 5.45], "Si92": [9.89, 9.35, 7.28], "Si93": [9.53, 2.9, 0.5], "Si94": [7.93, 5.56, 10.0], "Si95": [7.91, 8.21, 1.15], "Si96": [9.12, -0.08, 4.68], "Si97": [0.98, 4.37, 1.87], "Si98": [1.35, 9.15, 8.96], "Si99": [4.19, 7.75, 2.26], "Si100": [2.68, 7.22, 7.19], "Si101": [3.54, 2.98, 2.14], "Si102": [11.0, 1.32, 2.58], "Si103": [2.93, 5.1, 4.26], "Si104": [5.48, 1.63, 3.37], "Si105": [6.51, 9.3, 3.63], "Si106": [1.56, 9.36, 1.39], "Si107": [1.18, 5.39, 6.84], "Si108": [2.27, 1.35, 8.1], "Si109": [10.42, 4.69, 4.07], "Si110": [8.53, 1.32, 7.27], "Si111": [9.9, 7.98, 10.1], "B112": [4.21, 2.55, 9.93]}}, "gap_in_hse06_ev": 4.14, "gap_in_r2scan_ev": 3.26, "levels": [{"charges": "0/−1", "above_valence_edge_in_hse06_ev": 0.57, "below_conduction_edge_in_hse06_ev": 3.57, "above_valence_edge_in_r2scan_ev": 0.1, "notes_on_hse06": ["Here the spin changes on the atoms beside the B, and hardly on the B itself."]}], "vertical_levels": [{"from_charge": "0", "to_charge": "−1", "above_valence_edge_in_hse06_ev": 1.77, "below_conduction_edge_in_hse06_ev": 2.37}], "states_in_hse06": [{"charge": "0", "unpaired_electrons": 1, "carriers": "on or beside the defect", "lowest_of_the_charges_tried_at_fermi_levels": "below 0.57 eV", "formation_energy_in_r2scan_ev": 2.2, "bonds_of_the_added_B": "N at 1.46, N at 1.49, N at 1.49 Å", "atoms_with_most_spin": [{"atom": "N4", "spin": 0.74, "from_the_added_atom_angstrom": 2.4, "bonds": "Si at 1.68, Si at 1.69 Å"}, {"atom": "N46", "spin": 0.13, "from_the_added_atom_angstrom": 1.5, "bonds": "B at 1.49, Si at 1.72, Si at 1.73 Å"}], "other_minima": [{"uncorrected_energy_over_this_in_hse06_ev": 0.15, "unpaired_electrons": 1, "carriers": "some trapped elsewhere in the film"}], "unpaired_electrons_tried_in_either_method": [1], "starts": {"HSE06": 3, "r²SCAN": 12}, "largest_force_ev_per_angstrom": 0.04, "relaxed_positions_of_atoms_that_moved_over_0.15_angstrom": {"N4": [3.0, 2.53, 0.69], "N40": [5.75, 2.61, 10.22], "N46": [3.69, 3.87, 9.46], "N59": [3.97, 1.43, 8.76], "Si80": [6.49, 3.03, 1.2], "B112": [4.44, 2.58, 9.53]}}, {"charge": "−1", "unpaired_electrons": 0, "lowest_of_the_charges_tried_at_fermi_levels": "above 0.57 eV", "formation_energy_in_r2scan_ev": 2.3, "correction_included_in_hse06_ev": 0.25, "bonds_of_the_added_B": "N at 1.46, N at 1.47, N at 1.48 Å", "other_minima": [{"uncorrected_energy_over_this_in_hse06_ev": 0.09, "unpaired_electrons": 0}], "unpaired_electrons_tried_in_either_method": [0], "starts": {"HSE06": 2, "r²SCAN": 7}, "largest_force_ev_per_angstrom": 0.018, "relaxed_positions_of_atoms_that_moved_over_0.15_angstrom": {"N4": [2.39, 2.8, 0.99], "N16": [2.5, 4.36, 2.87], "N40": [5.76, 2.59, 10.21], "N46": [3.7, 3.85, 9.51], "N54": [2.78, 5.46, 7.44], "Si80": [6.48, 3.04, 1.19], "Si97": [1.16, 4.19, 1.74], "Si101": [3.43, 3.04, 2.23], "B112": [4.46, 2.59, 9.5]}}]}